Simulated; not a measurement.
{"formula": "Y2InAs", "space_group": "R-3m", "property": "electric field gradients and quadrupole couplings", "method": {"name": "r²SCAN+rVV10", "program": "dft", "known_error": "In our tests on 74 crystals, 83 quadrupole couplings of various elements lay typically 10% from the measured ones, and within 25% four times in five, though small ones can be far off."}, "notes": ["The gradients are for atoms at rest. Vzz is the tensor's principal value of largest size. A coupling is the size of eQVzz/h, for the isotope's tabulated quadrupole moment Q (Stone, IAEA, INDC(NDS)-0833, 2021).", "Spin–orbit coupling is left out, which can move the gradients at and beside In. In our tests it moved some heavy elements' by next to nothing, and Bi's in Bi₂Se₃ by over half."], "caution": "Some of these results are doubtful; see the notes after them.", "values": {"sites": {"Y": {"Vzz_1e21_V_per_m2": 0.87, "asymmetry": 0.0}, "In": {"Vzz_1e21_V_per_m2": -26.7, "asymmetry": 0.0, "isotope": "115In", "quadrupole_coupling_size_MHz": 498, "highest_NQR_line_MHz": 83.0}, "As": {"Vzz_1e21_V_per_m2": 1.6, "asymmetry": 0.0, "Vzz_axis": "along c", "isotope": "75As", "quadrupole_coupling_size_MHz": 12.0, "highest_NQR_line_MHz": 6.01}}}, "structure": {"cell": {"a": 3.978, "c": 23.645}, "sites": [["Y", "6c", 0, 0, 0.2375], ["In", "3a", 0, 0, 0], ["As", "3b", 0, 0, 0.5]], "relaxed_in": "r²SCAN+rVV10", "starting_structure": "a calculated one from the Alexandria database"}, "ground_state": {"method": "r²SCAN+rVV10", "program": "dft", "energy_above_hull_meV_per_atom": 106, "magnetic_order": "none"}, "notes_on_the_results": {"notes": ["By Löwdin's projections, As's p orbital along the axis of Vzz holds 1.33 electrons, and the two across it 1.34 each on average. These counts move charge from anions to cations, so they compare only between sites with like neighbours, and to about 0.03 electron. In our tests an imbalance of under 0.2 electron followed the gradient poorly.", "At Y and In, a coarser mesh of k-points may change the gradient by up to a quarter, or by 0.04 × 10²¹ V/m² where it is small."]}, "run_times": {"this_property": ["r²SCAN+rVV10 single point with electric field gradients, 2 runs (4 atoms): 16 s (4,624 k-points) and 30 s (10,800 k-points) on 16 vCPUs (Intel Xeon).", "r²SCAN+rVV10 single point (4 atoms, 2,646 k-points): 14 s on 16 vCPUs (Intel Xeon).", "Together these used 16 vCPU-minutes."]}}